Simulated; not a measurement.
{"formula": "CuTaTe3", "space_group": "Pnma", "property": "relaxed structure and formation energy", "method": {"name": "r²SCAN+rVV10", "program": "dft"}, "notes": ["A learned potential took the relaxation's first steps, and DFT finished it. No distortion of lower symmetry was looked for, except any that an order of spins or orbitals brings, so the crystal may be unstable against one.", "The values with spin–orbit coupling rest on a further run, with no atom moved. All the others leave it out.", "The hull is built from a list of measured and predicted phases of these elements, in the same method. Most of those were relaxed by a learned potential and then loosely by DFT, which in a few left the potential's cell as it was.", "In our tests the cohesive energies of 22 transition metals missed by 0.4 eV per atom on average, and a compound carries its elements' errors in proportion.", "A label such as Te1 counts that element's sites, in the structure's order.", "The formation energy is relative to fcc Cu, bcc Ta and trigonal Te.", "Our list of phases has no other structure of this formula, so none was compared.", "r²SCAN+rVV10 puts Cu's and Ag's filled d levels too high, so such a compound's gap is typically 0.6 to 1.1 eV too narrow, and can close."], "caution": "Some of these results are doubtful; see the notes after them.", "values": {"formation_energy_eV_per_atom": -0.321, "energy_above_hull_meV_per_atom": 14, "cohesive_energy_eV_per_atom": 4.32, "band_gap_eV": 0.0, "states_at_fermi_level_per_eV_per_atom": 0.13, "unenhanced_sommerfeld_coefficient_mJ_per_K2_per_mol_of_atoms": 0.31, "density_g_per_cm3": 7.95, "volume_Å3_per_atom": 26.21, "magnetic_order": "none", "formation_energy_with_spin_orbit_eV_per_atom": -0.319, "band_gap_with_spin_orbit_eV": 0.0, "states_at_fermi_level_with_spin_orbit_per_eV_per_atom": 0.14, "dimensions_of_bonding": 3, "is_polar": false, "nearest_neighbours_Å": {"Cu–Te": 2.5, "Ta–Te": 2.65}, "neighbours": {"Cu": "4 Te (1 at 2.50, 2 at 2.55 and 1 at 2.61 Å) and 2 Ta at 2.93 Å [CuTe₄ tetrahedron, angles 97 to 117°]", "Ta": "6 Te at 2.65 to 2.99 Å and 2 Cu at 2.93 Å [TaTe₆ octahedron, uneven bonds, angles 77 to 106°]", "Te1": "1 Cu at 2.50 Å and 2 Ta at 2.76 Å", "Te2": "2 Cu at 2.55 Å and 1 Ta at 2.65 Å", "Te3": "1 Cu at 2.61 Å and 3 Ta (2 at 2.87 and 1 at 2.99 Å)"}, "shortest_distances_of_other_pairs_Å": {"Cu–Cu": 3.83, "Ta–Ta": 3.83}, "lowest_mixture_of_other_formulas": [{"formula": "Cu3TaTe4", "space_group": "P-43m", "share_of_atoms": 0.533, "formation_energy_eV_per_atom": -0.295, "structure_is_from": "the Materials Project"}, {"formula": "TaTe2", "space_group": "C2/m", "share_of_atoms": 0.3, "formation_energy_eV_per_atom": -0.428, "structure_is_from": "the Materials Project"}, {"formula": "TaTe4", "space_group": "P4/ncc", "share_of_atoms": 0.167, "formation_energy_eV_per_atom": -0.297, "structure_is_from": "the Materials Project"}], "energy_above_that_mixture_meV_per_atom": 14}, "structure": {"cell": {"a": 10.661, "b": 3.825, "c": 12.856}, "sites": [["Cu", "4c", 0.2157, 0.25, 0.2183], ["Ta", "4c", 0.3901, 0.25, 0.8667], ["Te", "4c", 0.291, 0.25, 0.4028], ["Te", "4c", 0.4281, 0.25, 0.6632], ["Te", "4c", 0.4135, 0.25, 0.0981]], "relaxed_in": "r²SCAN+rVV10", "before_relaxation": {"source": "a guess, made by putting other elements into another crystal's structure, and relaxing or resizing it with learned potentials", "space_group": "Pnma", "cell": {"a": 10.664, "b": 3.838, "c": 13.169}, "sites": [["Cu", "4c", 0.2281, 0.25, 0.2271], ["Ta", "4c", 0.3837, 0.25, 0.8721], ["Te", "4c", 0.2974, 0.25, 0.4119], ["Te", "4c", 0.4167, 0.25, 0.6734], ["Te", "4c", 0.4181, 0.25, 0.0986]]}}, "notes_on_the_results": {"notes": ["The states at the Fermi level are averaged over about 0.1 eV. Its bands overlap so little that this average may be what gives it most of them, so they and the Sommerfeld coefficient are only rough.", "Through its 4 Te, Cu shares edges with 2 Ta, and corners with 2 Cu (Cu–Te–Cu 97°) and 3 Ta. Through its 6 Te, Ta shares edges with 2 Cu and 4 Ta, and corners with 3 Cu.", "No lower state came from starting with parallel spins.", "It has no gap, as the valence and conduction bands overlap, by at least 0.06 eV.", "With spin–orbit coupling it has no gap, as the valence and conduction bands overlap by at least 0.04 eV. Without it there is none, as they overlap by at least 0.06 eV. The two overlaps come from different k-points, so a change in them needn't all be the coupling's."], "on_the_method": {"known_error": "On compounds with a large volume per atom in our tests, it missed measured formation enthalpies by 0.06 eV per atom and volumes by 1.7% on average. Its competing phases and elements may have used any of our builds. Put on one zero, their energies agreed within 0.13 meV per atom in nine of ten, but about one magnetic run in fifty ended in another state."}}, "run_times": {"relaxation_and_ground_state": ["The learned potential PET-MAD, first guess at the structure, which DFT may not use (20 atoms): 9 s on 4 vCPUs (AMD EPYC).", "r²SCAN+rVV10 single point (20 atoms, 20 k-points, spin-polarised): 74 s on 4 vCPUs (Intel Xeon).", "r²SCAN+rVV10 single point, 4 runs (20 atoms): from 13 s (72 k-points, light settings) to 27 s (180 k-points) on 16 vCPUs, summing to 81 s.", "r²SCAN+rVV10 relaxation (20 atoms, 84 k-points, 7 steps): 47 s on 16 vCPUs (Intel Xeon).", "r²SCAN+rVV10 single point with band energies, 3 runs (20 atoms, 80 k-points): from 25 s (bands at 29 k-points) to 58 s (bands at 104 k-points) on 16 vCPUs (Intel Xeon), summing to 2.1 min.", "r²SCAN+rVV10 single point with density of states (20 atoms, 48 k-points, 384-point k-mesh for the density of states): 82 s on 16 vCPUs (Intel Xeon).", "r²SCAN+rVV10+SOC single point with density of states (20 atoms, 48 k-points, 384-point k-mesh for the density of states): 38 min on 16 vCPUs (Intel Xeon).", "r²SCAN+rVV10+SOC single point with band energies (20 atoms, 48 k-points, bands at 16 k-points): 1.8 min on 16 vCPUs (Intel Xeon).", "Together these used 12 vCPU-hours."]}}